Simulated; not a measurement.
{"formula": "C17H16Br2N2", "space_group": "P-1", "property": "orbital make-up of the electronic states", "method": {"name": "r²SCAN+rVV10, with Löwdin's projections of the states", "program": "our DFT code", "known_error": "In our tests on 61 crystals, our DFT code and VASP agreed within 0.05 eV on a centre and 1 point on a share nine times in ten, but another choice of orbitals often changes a share by 10 to 60% of itself, and typically moves a centre by 0.1 eV, or by 0.3 for an early metal's d and 0.7 for a metal's p."}, "notes": ["Our DFT code projects the states on free atoms' orbitals, made orthogonal by Löwdin's method, and our own script averages over energy, so counts and shares are approximate.", "A shell's centre is the mean energy of the middle 80% of its filled states, over all its element's atoms, and its marks are the means around their 10% and 90% points. Its count includes its share of the bonds, so a formally empty shell has one too.", "Energies are from the valence-band top, and states are counted down to −12 eV. A shell may have gaps between its marks, so its centre is a mean and needn't be a level. Weight in a distant band can pull a mark far out, and the centre too.", "The shares of the highest filled and the lowest empty state are means over any states that are degenerate with them. Those within 0.3 eV can differ, since a flatter band nearby can outweigh that state.", "The rest of the states lies in shells that aren't named, such as most elements' outer s, or in no orbital, as between the atoms.", "These states are calculated without spin–orbit coupling, which would split Br 4p.", "The remaining notes are on the crystal's structure and ground state.", "In a crystal of molecules, the gap in r²SCAN+rVV10 was typically 35 to 45% narrower than by G₀W₀ in our tests."], "caution": "Some of these results are doubtful; see the notes after them.", "structure": {"cell": {"a": 6.77, "b": 9.824, "c": 11.941, "alpha": 99.58, "beta": 95.97, "gamma": 108.55}, "sites": [["C", "2i", 0.0022, 0.449, 0.3261], ["C", "2i", 0.0474, 0.3222, 0.6419], ["C", "2i", 0.0445, 0.6846, 0.1141], ["C", "2i", 0.0903, 0.6008, 0.1899], ["C", "2i", 0.1503, 0.7286, 0.4472], ["C", "2i", 0.1787, 0.7286, 0.0375], ["C", "2i", 0.2008, 0.8586, 0.5285], ["C", "2i", 0.2759, 0.5665, 0.1891], ["C", "2i", 0.2848, 0.6458, 0.4488], ["C", "2i", 0.3588, 0.6898, 0.0288], ["C", "2i", 0.3447, 0.495, 0.2813], ["C", "2i", 0.3847, 0.9148, 0.6102], ["C", "2i", 0.4027, 0.6088, 0.1074], ["C", "2i", 0.4295, 0.0525, 0.6983], ["C", "2i", 0.4754, 0.7018, 0.5266], ["C", "2i", 0.4985, 0.7342, 0.9426], ["C", "2i", 0.4783, 0.1658, 0.3965], ["H", "2i", 0.0305, 0.6542, 0.735], ["H", "2i", 0.0577, 0.231, 0.6807], ["H", "2i", 0.0954, 0.5702, 0.6073], ["H", "2i", 0.0954, 0.2846, 0.8838], ["H", "2i", 0.0925, 0.9199, 0.5283], ["H", "2i", 0.1869, 0.3584, 0.6008], ["H", "2i", 0.3029, 0.0977, 0.6864], ["H", "2i", 0.319, 0.379, 0.2474], ["H", "2i", 0.366, 0.3024, 0.0471], ["H", "2i", 0.4116, 0.6862, 0.8548], ["H", "2i", 0.4179, 0.3604, 0.4703], ["H", "2i", 0.4439, 0.032, 0.7856], ["H", "2i", 0.4219, 0.8641, 0.3067], ["H", "2i", 0.4424, 0.1467, 0.0489], ["H", "2i", 0.4542, 0.4192, 0.8929], ["H", "2i", 0.5135, 0.5489, 0.3135], ["N", "2i", 0.0508, 0.4446, 0.7321], ["N", "2i", 0.2261, 0.503, 0.3771], ["Br", "2i", 0.1127, 0.8515, 0.9427], ["Br", "2i", 0.215, 0.0913, 0.2928]], "relaxed_in": "r²SCAN+rVV10", "starting_structure": "a measured one from the Crystallography Open Database"}, "values": {"filled_shells": {"C 2p": {"electrons_per_atom": 2.8, "centre_eV": -5.3, "lower_mark_eV": -9.4, "upper_mark_eV": -1.5}, "H 1s": {"electrons_per_atom": 0.7, "centre_eV": -5.72, "lower_mark_eV": -10.0, "upper_mark_eV": -3.2}, "N 2p": {"electrons_per_atom": 3.4, "centre_eV": -4.37, "lower_mark_eV": -9.1, "upper_mark_eV": -0.2}, "Br 4p": {"electrons_per_atom": 5.0, "centre_eV": -2.92, "lower_mark_eV": -6.0, "upper_mark_eV": -1.4}}, "shares_within_0.3_eV_of_the_valence_band_top_percent": {"N 2p": 49, "C 2p": 41, "H 1s": 4, "Br 4p": 1, "the rest": 5}, "shares_within_0.3_eV_of_the_conduction_band_bottom_percent": {"C 2p": 73, "Br 4p": 7, "H 1s": 5, "the rest": 15}, "shares_of_the_highest_filled_state_percent": {"N 2p": 47, "C 2p": 43, "H 1s": 4, "Br 4p": 1, "the rest": 5}, "shares_of_the_lowest_empty_state_percent": {"C 2p": 85, "H 1s": 5, "Br 4p": 1, "the rest": 9}}, "ground_state": {"method": "r²SCAN+rVV10", "program": "our DFT code", "energy_above_hull_meV_per_atom": 248, "magnetic_order": "none"}, "notes_on_the_results": {"notes": ["What a shell has below the lowest energy that is counted, as in the 2s bands of N, O and F, is left out, so its count can be short. That limit may run through a band here, so the marks and centres of H 1s may depend on it.", "The remaining notes are on the crystal's structure and ground state.", "Its volume ends 5% smaller than in the measured structure from which it began. The calculation leaves out thermal and zero-point expansion."]}, "run_times": {"this_property": ["Our DFT code, r²SCAN+rVV10 single point with density of states (74 atoms, 36 k-points, 270-point k-mesh for the density of states): 2.0 min on 16 vCPUs (AMD EPYC)."]}}